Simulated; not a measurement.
{"property": "core-level binding energies and their shifts (XPS)", "surface": "bare hexagonal La₂O₃(0001)", "species": "HfCp(NMe2)3 ((cyclopentadienyl)tris(dimethylamido)hafnium), adsorbed whole. Its Hf is bonded to 1 O of the surface; 3 of its N are each bonded to 1 La of the surface.", "structure_from": "r²SCAN+rVV10 in our DFT code relaxed it, after a search with a learned potential. It's the lowest structure found in which the adsorbate stays whole, and its reactions, which may lead lower, weren't searched for. In that functional it lies at -2.21 eV from the clean slab and the free adsorbate.", "series": ["Core levels after adsorption of compounds of Hf on bare hexagonal La₂O₃(0001), changing the ligands", "Core levels after adsorption of HfCp(NMe2)3 on bare oxides, changing the oxide"], "slab": "The slab was cut from the bulk crystal, with 2 layers of five planes, of which the lowest is held. Its back is bare and relaxed. Here its cell has 54 O, 36 La, Hf, 11 C, 23 H and 3 N in all, on 1.20 nm², which makes 0.83 of the added species per nm².", "definition": "A binding energy is the energy that takes one electron out of that atom's core shell, with the other electrons relaxed and the nuclei held, as in the main line of an X-ray photoelectron spectrum (XPS). It counts from the clean face's vacuum level, with the substrate's own lines held where they are on the clean face, as spectra are aligned in practice. A measured spectrum counts from the sample's Fermi level, and so lies several eV lower, so it's the distances between the lines here, the substrate's included, that compare with one. A shift is this line less the other, so that a positive one is a higher binding energy. Its initial-state part is the change in the depth of the shell's Kohn–Sham level without a hole, and its final-state part is the rest, which is negative where the hole is better screened. Satellites, multiplets and vibrations are left out.", "method": "Plane-wave PAW DFT in VASP 6.6.1, in r²SCAN, HSE06 and PBEsol, all on that one structure, with a cutoff of 450 eV, real-space projectors, Gaussian smearing of 0.05 eV, the Γ point, and the Coulomb kernel cut off across the vacuum. The PAW files are O, La, Hf_sv_GW, C, H and N_GW. Each energy is the difference of two self-consistent total energies, with and without the hole (ΔSCF). The hole is spherical and has no spin, and the rest of the core is frozen. The runs have no spin. The electron leaves the slab. Our own classical correction turns the thin slab, with a hole in every cell, into a thick solid with one hole. It treats the hole as a charge in a layered dielectric (after Komsa and Pasquarello, Phys. Rev. Lett. 110, 095505, 2013), whose permittivity is the slab's own answer to a field in r²SCAN. With a hole the bands' fillings are held, with few or no empty bands, so VASP's warnings of too few bands and of their order are expected. The energy is minimised until a step gains under 3 meV, or for at most 16 steps (twice, if those still gain over 30), in PBEsol from the ground state's orbitals, and then in each other functional from the last one's. That aims at the state which grows out of the ground state, though where the hole pulls an empty level down, electrons can drift into it. Charges are Bader's, from critic2, and count the hole's own. They're only a rough guide to a shift, since a hole makes its atom's basin swell, and the border between two atoms of one element moves easily. So a species' gain of Bader electrons overstates what the hole draws from the slab, most of all where its atom is bonded to the surface. A bond here is a distance within about 0.4 Å of the sum of two covalent radii.", "scale": "The calculation gives only differences, so each functional is made to match one measured line of each element, which no shift depends on: Hf 4f7/2 at 14.2 eV from the Fermi level in hafnium (as given by the X-Ray Data Booklet), with HSE06 made to match r²SCAN on HfCl4 gas instead; N 1s at 405.52 eV in NH3 gas (as given by Jana and Herbert, 2023); C 1s at 290.84 eV in CH4 gas (as given by Wang and Chong, 2025); O 1s at 539.9 eV in H2O gas (as given by Ozaki et al., 2016). ", "known_errors": "Our lab check was on OH, water and small molecules on oxides, half of them on TiO₂. r²SCAN missed 14 measured shifts between two lines of one element in one sample by 0.30 eV on average, or 11% of their mean size (HSE06 by 0.31 eV and PBEsol by 0.29 eV), and by 1.1 at most, and had the right sign in 14 of the 14 of 0.2 eV or more. It missed 4 distances between lines of unlike elements by 0.34 eV on average, or 0.16% (HSE06 by 0.26 eV and PBEsol by 0.53 eV), and by 0.5 at most. That met our own marks. It had no case like this one, with such a species on this sort of substrate, so these values' errors may be larger. A transition metal's own line in a compound is less sure: r²SCAN missed 6 measured shifts of Ti, Cr, Fe and Co between gases by 0.45 eV on average, or 18% (HSE06 by 0.30 eV). The scale of Hf is set in a metallic crystal, and carries over to other materials less well. On such scales r²SCAN's binding energies of gases were off from measurements by -0.1 to +0.1 eV for Sn, -1.2 to -0.3 eV for Ti, -1.1 to -0.3 eV for Cr, +0.3 to +0.4 eV for Fe and +0.2 to +0.9 eV for Co (at most 0.3%), and no other element was tested. A distance between such a line and another element's has that error too, and shifts between like compounds should be surer. On the molecules by which we chose the PAW files, r²SCAN's shifts differed on average from those of all-electron PySCF, whose whole core relaxes, by 0.04 eV for Hf (2%; 3 molecules; 0.25 eV in the final-state part alone), 0.04 eV for N (1%; 8 molecules; 0.02 eV in the final-state part alone), 0.05 eV for C (1%; 10 molecules; 0.03 eV in the final-state part alone) and 0.03 eV for O (2%; 8 molecules; 0.05 eV in the final-state part alone). In tests on a few insulators and semiconductors, a line moved by 0.03 eV on average and 0.16 at most with the holes twice as far apart, at the same coverage (21 holes, in PBEsol); by 0.03 eV on average and 0.10 at most with a thicker slab (9 holes, in PBEsol); by 0.01 eV on average and 0.08 at most with a finer k-mesh (15 holes, in PBEsol); by 0.03 eV on average and 0.13 at most with a cutoff of 600 eV and exact projectors (9 holes, in r²SCAN). Between our thin slabs of one compound, the distance of the substrate's own lines from each other varies by up to about 0.4 eV (0.7 in SrTiO₃). No shift of a surface species from a free molecule was checked against measurements, and such a one also has the error of the face's vacuum level. The lines are for this coverage, and include the field of the species in the other cells. In three PBEsol tests outside metals, a quarter of the coverage moved a line by 0.14 to 0.37 eV, or 14 to 27% of the species' change to the vacuum level. A line also depends on its structure: bonds 0.02 Å shorter moved one molecule's Hf 4f by 0.22 eV.", "not_calculated": "La's line, which charge transfer splits in two.", "substrate": {"about": "Its own lines are of a hole on one atom near the clean slab's middle, which is only 5 Å under its outermost atoms, moved by their initial-state shifts to the mean of that element's atoms there.", "doubt": "The energy of the hole in O was slow to settle, so such a line, and the shifts from it, are less sure.", "binding_energy_eV": {"O 1s": {"r²SCAN": 533.14, "HSE06": 533.09, "PBEsol": 533.43}}, "electronic_permittivity_in_the_slab's_middle_in_r²SCAN": 4.4, "change_of_the_vacuum_level_from_the_clean_face's_in_r²SCAN_eV": -0.08}, "lines": [{"line": "Hf 4f7/2", "atom": "Hf1", "which_is": "Hf in HfCp(NMe2)3, bonded to 3 N and 5 C, and to O of the surface", "atoms_like_it_with_itself": 1, "bond_lengths_ang": {"N": [2.17, 2.18, 2.18], "C": [2.63, 2.64, 2.64, 2.65, 2.67], "surface O": [2.06]}, "height_over_the_clean_face's_outermost_heavy_atom_ang": 2.5, "doubt": "Its energy was slow to settle, as La₂O₃'s is without a hole too, and so is a little less sure.", "binding_energy_eV": {"r²SCAN": 20.49, "HSE06": 20.51, "PBEsol": 20.19}, "shifts": [{"from": "free HfCp(NMe2)3's Hf bonded to 3 N and 5 C", "eV": {"r²SCAN": 0.05, "HSE06": 0.13, "PBEsol": 0.02}, "initial-state_part_in_r²SCAN_eV": 1.06, "final-state_part_in_r²SCAN_eV": -1.01}], "in_r²SCAN": {"bader_charge_without_and_with_the_hole_e": [2.37, 2.31], "species'_gain_of_bader_electrons_with_the_hole": 0.26, "correction_for_the_hole's_images_already_included_eV": 3.35}}, {"line": "N 1s", "atom": "N2", "which_is": "N in HfCp(NMe2)3, bonded to 2 C and Hf, and to La of the surface", "atoms_like_it_with_itself": 3, "bond_lengths_ang": {"C": [1.45, 1.46], "Hf": [2.17], "surface La": [2.76]}, "height_over_the_clean_face's_outermost_heavy_atom_ang": 2.2, "doubt": "Its energy was slow to settle, as La₂O₃'s is without a hole too, and so is a little less sure.", "binding_energy_eV": {"r²SCAN": 402.45, "HSE06": 402.53, "PBEsol": 402.58}, "shifts": [{"from": "free HfCp(NMe2)3's N bonded to 2 C and Hf (the mean of 3 such atoms, at 402.88 eV in r²SCAN, which lie from 402.71 to 402.98)", "eV": {"r²SCAN": -0.42, "HSE06": -0.34, "PBEsol": -0.5}, "initial-state_part_in_r²SCAN_eV": 0.55, "final-state_part_in_r²SCAN_eV": -0.97}], "in_r²SCAN": {"bader_charge_without_and_with_the_hole_e": [-1.27, -1.2], "species'_gain_of_bader_electrons_with_the_hole": 0.17, "correction_for_the_hole's_images_already_included_eV": 3.29}}, {"line": "C 1s", "atom": "C3", "which_is": "C in HfCp(NMe2)3, bonded to 3 H and N", "atoms_like_it_with_itself": 6, "bond_lengths_ang": {"H": [1.09, 1.1, 1.11], "N": [1.45]}, "height_over_the_clean_face's_outermost_heavy_atom_ang": 2.6, "doubt": "Its energy was slow to settle, as La₂O₃'s is without a hole too, and so is a little less sure.", "binding_energy_eV": {"r²SCAN": 290.15, "HSE06": 290.21, "PBEsol": 290.05}, "shifts": [{"from": "free HfCp(NMe2)3's C bonded to 3 H and N", "eV": {"r²SCAN": -0.6, "HSE06": -0.55, "PBEsol": -0.68}, "initial-state_part_in_r²SCAN_eV": 0.44, "final-state_part_in_r²SCAN_eV": -1.04}], "in_r²SCAN": {"bader_charge_without_and_with_the_hole_e": [0.37, -0.76], "species'_gain_of_bader_electrons_with_the_hole": 0.14, "range_of_the_like_atoms'_initial-state_shifts_from_this_one_eV": [-0.04, 0.13], "correction_for_the_hole's_images_already_included_eV": 3.3}}, {"line": "C 1s", "atom": "C4", "which_is": "C in HfCp(NMe2)3, bonded to H, 2 C and Hf", "atoms_like_it_with_itself": 5, "bond_lengths_ang": {"H": [1.08], "C": [1.4, 1.42], "Hf": [2.63]}, "height_over_the_clean_face's_outermost_heavy_atom_ang": 4.9, "doubt": "Its energy was slow to settle, as La₂O₃'s is without a hole too, and so is a little less sure.", "binding_energy_eV": {"r²SCAN": 288.96, "HSE06": 289.07, "PBEsol": 288.98}, "shifts": [{"from": "free HfCp(NMe2)3's C bonded to H, 2 C and Hf", "eV": {"r²SCAN": -0.97, "HSE06": -0.96, "PBEsol": -1.0}, "initial-state_part_in_r²SCAN_eV": -0.08, "final-state_part_in_r²SCAN_eV": -0.89}], "in_r²SCAN": {"bader_charge_without_and_with_the_hole_e": [-0.15, -1.27], "species'_gain_of_bader_electrons_with_the_hole": 0.18, "range_of_the_like_atoms'_initial-state_shifts_from_this_one_eV": [-0.06, 0.06], "correction_for_the_hole's_images_already_included_eV": 3.55}}, {"line": "O 1s", "atom": "O5", "which_is": "surface O bonded to 3 La, and to Hf of the species", "atoms_like_it_with_itself": 1, "bond_lengths_ang": {"La": [2.47, 2.47, 2.48], "species Hf": [2.06]}, "height_over_the_clean_face's_outermost_heavy_atom_ang": 0.5, "doubt": "Its energy was slow to settle, as La₂O₃'s is without a hole too, and so is a little less sure.", "binding_energy_eV": {"r²SCAN": 533.86, "HSE06": 533.86, "PBEsol": 534.04}, "shifts": [{"from": "the substrate's own line", "eV": {"r²SCAN": 0.72, "HSE06": 0.77, "PBEsol": 0.62}, "initial-state_part_in_r²SCAN_eV": 0.56, "final-state_part_in_r²SCAN_eV": 0.16}], "in_r²SCAN": {"bader_charge_without_and_with_the_hole_e": [-1.34, -0.83], "correction_for_the_hole's_images_already_included_eV": 3.14}}], "agreement_of_the_functionals": {"shifts_whose_sign_they_agree_on": 4, "shifts_whose_sign_they_disagree_on": 0, "other_shifts_within_0.1_eV_of_zero_in_one_or_more": 1, "their_mean_span": "0.12 eV, or 21% of the shifts' mean size"}, "clean_face's_top_atoms'_binding_energies_in_r²SCAN_eV": ["O bonded to 3 La, 0.0 Å deep: 533.11", "O bonded to 6 La, 2.1 Å deep: 532.89"], "structure": {"about": "In Å, with z along the outward normal. The atoms with lines are numbered, and the rest of the species and the slab's nearest atoms follow.", "cell_ang": [[11.786, 0.0, 0.0], [-5.893, 10.207, 0.0], [0.0, 0.0, 26.0]], "atoms": ["Hf1 0.00 0.00 0.00", "N2 -1.42 -1.61 -0.35", "C3 -0.17 3.30 0.05", "C4 -0.19 -1.05 2.40", "O5 0.01 -0.06 -2.06", "C 0.78 1.01 2.31", "C -0.62 1.18 2.32", "C -1.22 -0.08 2.35", "C 1.04 -0.37 2.39", "H 1.51 1.80 2.30", "H -1.14 2.13 2.31", "H -2.29 -0.27 2.37", "H -0.33 -2.12 2.50", "H 2.01 -0.83 2.45", "C -2.13 2.00 -0.30", "N -0.68 2.03 -0.44", "H -2.47 2.04 0.74", "H -2.58 2.86 -0.83", "H -2.56 1.08 -0.74", "H 0.92 3.31 0.04", "H -0.51 4.13 -0.60", "H -0.52 3.55 1.06", "C -0.63 -2.84 -0.26", "C -2.72 -1.85 0.25", "H 0.33 -2.74 -0.79", "H -0.41 -3.14 0.77", "H -1.18 -3.67 -0.73", "H -2.65 -2.22 1.29", "H -3.32 -0.94 0.25", "H -3.27 -2.61 -0.32", "C 2.88 -1.64 0.14", "N 2.09 -0.51 -0.34", "C 2.85 0.72 -0.13", "H 3.31 -1.47 1.13", "H 2.29 -2.55 0.17", "H 3.73 -1.82 -0.54", "H 3.10 0.89 0.92", "H 2.30 1.60 -0.50", "H 3.80 0.67 -0.69", "O 4.02 -0.07 -2.85", "O -1.99 -3.55 -2.88", "O -2.01 3.39 -3.00", "O -3.91 6.73 -2.46", "La 1.99 -1.18 -3.02", "La -0.01 2.20 -3.07", "La -1.95 -1.23 -3.03", "O 7.86 -0.08 -2.45", "O -3.91 -6.89 -2.46", "La -3.99 2.15 -3.17", "La -5.83 5.56 -3.16", "La -1.95 -7.95 -3.15", "O 0.01 6.72 -2.42", "O 1.78 1.03 -4.53", "O -1.85 0.85 -4.53", "O 0.10 -2.17 -4.53", "La -1.96 5.70 -3.17", "La 5.98 -1.26 -3.15", "La -4.00 -4.66 -3.15"]}, "run_times": ["the ground state of a slab in VASP, in PBEsol and then r²SCAN and then HSE06, with its answer to a field (128 atoms): 4,944 s on 16 vCPUs (Intel Xeon).", "a core hole of a slab in VASP, in PBEsol and then r²SCAN and then HSE06, 5 runs (128 atoms): 2,152 to 3,136 s each on 16 vCPUs (AMD EPYC, Intel Xeon)."]}